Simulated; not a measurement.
{"formula": "LaRh2Sn2", "space_group": "I4/mmm", "property": "optical response and colour of a metal", "method": {"name": "r²SCAN", "program": "dft", "known_error": "In our tests on 21 metals, its reflectance near 633 nm missed the measured one by 4 percentage points in the median, but by 19 to 28 in copper, TiN and AuAl₂, and in an earlier test by 38 in VN."}, "notes": ["The spectrum is that of independent particles, without local fields or spin–orbit coupling. The free electrons' damping isn't calculated, but taken as 0.1 eV. The transitions between bands are smeared by 0.1 eV, and their lifetimes, which would smooth peaks and dips, are left out.", "A reflectance is a flat surface's at normal incidence, and the colour is that of its mirror reflection in daylight. They and ε are means over polarisations. The film is free-standing and has that mean ε, and the sunlight is AM1.5G. The sphere is far smaller than the wavelength, and a value for a range is a mean over photon energy. The dip is the lowest clear local minimum from 390 to 750 nm, and its place is only rough.", "r²SCAN misplaces the f levels of La, so the transitions from or to them are unreliable.", "The lowest plasmon is taken as the first energy at which ε₁ rises through zero with an ε₂ under 2, or under 5 if that zero is sharp. The strongest peak of energy loss can lie far higher. Over 8 eV ε₁ often grazes zero, so the plasmon can be many eV wide, and another zero could have counted. Its energy hasn't been tested against measurement."], "values": {"unscreened_plasma_energy_of_free_electrons_eV": 3.69, "least_unscreened_plasma_energy_over_polarisations_eV": 3.09, "polarisation_of_plasmon_and_onset": "along c", "lowest_plasmon_eV": 12.63, "interband_onset_eV": null, "reflectance_percent": {"450 nm": 39, "550 nm": 49, "633 nm": 46, "650 nm": 46}, "permittivity_at_633_nm": {"ε1": 3.3, "ε2": 15}, "dip_in_reflectance": {"wavelength_nm": 460, "reflectance_percent": 38}, "interband_ε2": {"0.5 eV": 50, "0.75 eV": 33, "1 eV": 26, "1.25 eV": 18, "1.5 eV": 17, "2 eV": 15, "3 eV": 9.4, "5 eV": 7.7}, "colour_CIELAB": {"L*": 75, "a*": -6, "b*": 9, "C*": 10}, "sunlight_absorbed_by_an_opaque_piece_percent": 47, "daylight_through_a_10_nm_film_percent": 29, "width_of_hyperbolic_range_eV": 0.0, "absorption_of_a_small_sphere_in_water_um2_per_um3": {"400 to 700 nm": 19, "700 to 1350 nm": 7.4}, "mean_interband_ε2_from_800_to_2500_nm": 27}, "structure": {"cell": {"a": 4.435, "c": 11.266}, "sites": [["La", "2a", 0, 0, 0], ["Rh", "4d", 0, 0.5, 0.25], ["Sn", "4e", 0, 0, 0.3706]], "relaxed_in": "r²SCAN", "starting_structure": "a calculated one from the Alexandria database"}, "ground_state": {"method": "r²SCAN", "program": "dft", "energy_above_hull_meV_per_atom": 60, "magnetic_order": "none"}, "notes_on_the_results": {"notes": ["The free electrons' plasma energy is 3.69 eV (3.1 across c and 4.7 along c). The plasmon is given for light polarised along c, where the crystal conducts best. That polarisation's ε₁ first rises through zero at 2.04 eV, but with an ε₂ of 8.0 that is too damped to count as a plasmon. The lowest zero that is sharp, or has little loss, is the plasmon at 12.63 eV.", "For light polarised along c, the ε₂ of the transitions between bands is already over 1 at 0.3 eV, the lowest energy that is looked at, so no onset is given. A clear window, in which it stays under 1 just above the plasmon, is looked for only where the plasmon lies under 5 eV.", "At 633 nm, by axis, ε is 5.5 + 18i across c and −1.1 + 8.6i along c. Depending on the polarisation, it reflects 47% across c and 43% along c, a contrast of 5 points by the unrounded values.", "The absorption of a small sphere of it in water has no strong, clear peak between 0.5 and 5 eV, but rises to 54 μm² per μm³ by 5 eV. The sphere's plasmon needs ε₁ near −3.5 and a small ε₂.", "From 1.31 eV to 2.03 eV, ε₁ is negative for one polarisation and positive for another, and that is the widest of several such stretches. But to count as hyperbolic it has to be larger in size than ε₂ in both, and no such range is 0.05 eV wide. Within that stretch it comes nearest at 1.84 eV, where ε is 4.3 + 17i across c and −2.4 + 9.2i along c.", "The remaining notes are on the crystal's structure and ground state.", "The crystal lies 60 meV per atom above another structure of this formula, one from OQMD in space group P4/nmm."]}, "run_times": {"this_property": ["r²SCAN single point with independent-particle optics (5 atoms, 512 k-points, 92 bands, k·p interpolation between the k-points): 74 s on 4 vCPUs (Intel Xeon)."]}}